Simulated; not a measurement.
{"formula": "Sr2CoTaO6", "space_group": "Fm-3m", "property": "point defect", "of": {"defect": "Co vacancy"}, "method": {"name": "r²SCAN supercell at one k-point, searched from several starting structures in PBEsol, corrected for its size, and set against HSE06's band edges", "program": "VASP 6.6.1, with our DFT code for the band edges and the permittivity, and pydefect 0.10.1 for the correction"}, "notes": ["The remaining notes are on the crystal's structure and ground state.", "The gap in r²SCAN is typically 20 to 30% too narrow, by our tests."], "caution": "Some of these results are doubtful; see the notes after them.", "structure": {"cell": {"a": 7.765}, "sites": [["Sr", "8c", 0.25, 0.25, 0.25], ["Co", "4a", 0, 0, 0], ["Ta", "4b", 0.5, 0.5, 0.5], ["O", "24e", 0.2461, 0, 0]], "relaxed_in": "r²SCAN", "starting_structure": "a calculated one from the Open Quantum Materials Database"}, "values": {"host_band_gap_eV": 3.98, "stable_charges": [1, -3], "further_charges_may_be_stable": true, "transition_levels": [{"charges": "+1/-3", "above_valence_band_eV": 1.23, "below_conduction_band_eV": 2.75}], "formation_energy_with_fermi_level_at_valence_band_top_eV": {"+1": 4.6, "-1": 7.78, "-3": 9.5}, "formation_energy_with_fermi_level_in_mid_gap_eV": 3.53, "growth_for_these_energies": {"favours_the_defect": "most", "chemical_potentials_from_elements_at_0_K_eV": {"Co": -2.07}, "in_equilibrium_with": ["O₂ gas at 1000 K and 1 bar", "solid Sr₅Ta₄O₁₅ from the Materials Project", "solid Sr₄CoTaO₈ (structure by analogy)"]}, "opposite_growth": {"chemical_potentials_from_elements_at_0_K_eV": {"Co": 0.0}, "in_equilibrium_with": ["elemental Co"], "adds_to_formation_energy_eV": 2.07}}, "ground_state": {"method": "r²SCAN", "program": "our DFT code", "energy_above_hull_meV_per_atom": 0, "magnetic_order": "none"}, "notes_on_the_results": {"notes": ["Charges from +1 to −3 were calculated, in a supercell of 60 atoms whose images lie 9.5 Å apart. There, at one mean-value k-point, away from Γ, VASP relaxed 18 defect structures with PBEsol, and then, with r²SCAN, the best at each charge that the defect held. A relaxation stops, often at its first step in the second functional, once it is predicted to gain under 4 meV more in the first or 8 meV in the second, and that gain is counted. One that runs out of steps may have up to 50 meV left. The size correction (after Kumagai and Oba) uses a static permittivity of 21.", "Aligned by the mean electrostatic potential, HSE06's valence-band top lies 1.56 eV below r²SCAN's, and its conduction-band bottom 0.79 eV above r²SCAN's, whose gap is 1.62 eV with the supercell's settings. These values leave out spin–orbit coupling, which narrows the ground state's gap by 0.03 eV. Unless it is said below, a deep level stays put while those edges move, so its depth changes by that edge's shift.", "The level (+1/−3) is where those two charges cross, but the charge 0 may be stable between them, since its hole might trap itself in so polar a crystal, and no distortion that would trap it was calculated. The charge of +1 may not be stable at all, since the state at a charge of −2 may lie lower.", "At a charge of −3, its 6 nearest O (at first 1.91 Å away) move about 0.15 Å outwards. At a charge of +1, one O atom nearby moves 1.6 Å, and then has 2 O at 1.46 Å.", "At a charge of −1 it or the atoms near it can rearrange, but the best such structure that was found misses being stable by 0.73 eV where it comes nearest: its 6 nearest O (at first 1.91 Å away) move by up to 0.2 Å outwards and 0.1 Å inwards, and two O have formed a bond of 1.53 Å.", "At a charge of −1 or above, the vacancy's holes can bond the anions around it in many ways. So further starting structures brought those anions together, or moved one towards the empty site. The most promising new structures, if any, were also relaxed in r²SCAN, and count where it finds them clearly lower. A still lower one isn't ruled out. Not every starting structure settled in the search for a distortion that traps a hole at a charge of −3, so a lower state at a charge of −2 may have been missed.", "These further numbers aren't settled. By r²SCAN's own states, at +1, −1 and −3, (+1/−3) lies 1.22 eV above the valence-band top. At a charge of −2 the search for a trapped hole found one that is bound by 0.89 eV, but without the hole that structure relaxes in PBEsol to 0.17 eV below the counted one at −3. The distortion that traps the hole costs 0.38 eV, so that its light would peak at 2.71 eV. With a calculated band mass of 4 free-electron masses, a hydrogen-like model would bind the hole at a charge of 0 by roughly 0.13 eV, though it doesn't hold for so tight an orbit. With a calculated band mass of 4 free-electron masses, a hydrogen-like model would bind the hole at a charge of −2 by roughly 1.1 eV, though it doesn't hold for so tight an orbit.", "With the Fermi level at the valence-band top, Ta on Co's site and a distant vacancy of Ta together cost 4.3 eV less, so there this vacancy may turn into such a pair.", "O₂ is taken as no richer than at 1000 K and 1 bar, and all else is at 0 K. With the Fermi level less than 0.81 eV below the conduction-band bottom its energy is below zero, so it would form until it had pushed the Fermi level back.", "The level (+1/−3) lies inside r²SCAN's own valence band, and would leave the gap if it moved with that edge to HSE06's. Only the nearest neighbours are listed, so longer bonds may be left out. The host's Co may turn high-spin beside a defect, which wasn't sought, so lower states may have been missed. HSE06 may make the gap of a non-magnetic compound of Co far too wide, as it does pyrite's by over 1 eV, so levels may lie nearer one edge or both than is given. The edges' error also passes into the formation energies of charged states, and of those with a shallow or localised carrier."], "on_the_method": {"known_error": "This sort of defect wasn't checked systematically, but donors' levels deeper than 0.1 eV were 0.4 eV from measured ones on average, and anion vacancies' 0.6 eV; formation energies were 0.5 eV off for Schottky and Frenkel pairs, nearly all in halides, and a like calculation of neutral oxygen vacancies was 0.8 eV off."}}, "run_times": {"this_property": ["Our DFT code, r²SCAN single point (10 atoms, 5×5×5 k-mesh): 5 s on 4 vCPUs (AMD EPYC).", "Our DFT code, HSE06 single point with band energies (10 atoms, 5×5×5 k-mesh, bands at 1 k-point): 11 s on 16 vCPUs (AMD EPYC).", "Our DFT code, r²SCAN single point with band energies (10 atoms, 6×6×6 k-mesh, bands at 4 k-points): 6 s on 4 vCPUs (AMD EPYC).", "Our DFT code, r²SCAN DFPT Γ-point phonons, permittivity and Born charges with their ground state (10 atoms, 5×5×5 k-mesh, further k-points of its own for the field's response): 27 s on 16 vCPUs (AMD EPYC).", "pydefect, finite-size charge corrections, 24 runs: 2 to 6 s each on 4 vCPUs, summing to 65 s.", "Its runs, timed or not, include those on the perfect crystal, and any on an element, but not those behind its hull of competing phases."]}}